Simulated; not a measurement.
{"formula": "Fe2Pd3Cu", "space_group": "P4/mmm", "property": "Bader charges", "method": {"name": "r²SCAN, with Bader's analysis of the density", "program": "our DFT code", "known_error": "In our tests on over 100 crystals, our DFT code's and VASP's mean charges of an element differed by 0.01 e in the median, and by about 0.3 e at most, in perchlorates, where our DFT code's match a calculation with all the electrons."}, "notes": ["Sites are numbered by element in the order of the structure's list, and are given only where an element's atoms differ by 0.05 e or more.", "A Bader charge is not an oxidation state: in a salt it's usually smaller, and in an alloy it also counts how the atoms share the space.", "Our own script averages the atoms' charges, and gives any maximum of the density on a bond between two like atoms of a non-metal or metalloid to those atoms.", "Electrons between the atoms, as in an electride, count as an atom's unless the density has a maximum there.", "The remaining notes are on the crystal's structure and ground state.", "r²SCAN puts the magnetic metals Cr, Fe and Co too low in energy beside many of their compounds, so one that has been made can seem unstable, most of all where that element is among its competing phases.", "r²SCAN can give a metal moments that are too large, or that the real one lacks, and can choose the wrong order."], "values": {"mean_charges_e": {"Fe": 0.62, "Pd": -0.48, "Cu": 0.2}, "charges_of_unlike_sites_e": {"Pd1": -0.59, "Pd2": -0.43}, "mean_basin_volumes_Å3": {"Fe": 11.0, "Pd": 16.1, "Cu": 11.3}}, "structure": {"cell": {"a": 2.739, "c": 10.857}, "sites": [["Fe", "2g", 0, 0, 0.1698], ["Pd", "1c", 0.5, 0.5, 0], ["Pd", "2h", 0.5, 0.5, 0.3355], ["Cu", "1b", 0, 0, 0.5]], "relaxed_in": "r²SCAN", "starting_structure": "a calculated one from the Alexandria database"}, "ground_state": {"method": "r²SCAN", "program": "our DFT code", "energy_above_hull_meV_per_atom": 28, "magnetic_order": "ferromagnetic"}, "run_times": {"this_property": ["Our DFT code, r²SCAN single point with Bader charges (6 atoms, 1,296 k-points, spin-polarised): 64 s on 4 vCPUs (AMD EPYC)."]}}